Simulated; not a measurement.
{"formula": "Mg2Pt3Zn", "space_group": "Cmmm", "property": "Bader charges", "method": {"name": "r²SCAN, with Bader's analysis of the density", "program": "our DFT code", "known_error": "In our tests on over 100 crystals, our DFT code's and VASP's mean charges of an element differed by 0.01 e in the median, and by about 0.3 e at most, in perchlorates, where our DFT code's match a calculation with all the electrons."}, "notes": ["Sites are numbered by element in the order of the structure's list, and are given only where an element's atoms differ by 0.05 e or more.", "A Bader charge is not an oxidation state: in a salt it's usually smaller, and in an alloy it also counts how the atoms share the space.", "Our own script averages the atoms' charges, and gives any maximum of the density on a bond between two like atoms of a non-metal or metalloid to those atoms.", "Electrons between the atoms, as in an electride, count as an atom's unless the density has a maximum there.", "The values leave out spin–orbit coupling."], "values": {"mean_charges_e": {"Mg": 1.63, "Pt": -1.29, "Zn": 0.61}, "charges_of_unlike_sites_e": {"Pt1": -1.37, "Pt2": -1.24}, "mean_basin_volumes_Å3": {"Mg": 5.1, "Pt": 23.1, "Zn": 10.6}}, "structure": {"cell": {"a": 4.149, "b": 12.446, "c": 6.962}, "sites": [["Mg", "2a", 0, 0, 0], ["Mg", "2d", 0, 0, 0.5], ["Mg", "4i", 0, 0.3334, 0], ["Pt", "4l", 0, 0.5, 0.2553], ["Pt", "8n", 0, 0.1684, 0.2593], ["Zn", "4j", 0, 0.3343, 0.5]], "relaxed_in": "r²SCAN", "starting_structure": "a calculated one from the Alexandria database"}, "ground_state": {"method": "r²SCAN", "program": "our DFT code", "energy_above_hull_meV_per_atom": 2, "magnetic_order": "none"}, "run_times": {"this_property": ["Our DFT code, r²SCAN single point with Bader charges (12 atoms, 480 k-points): 46 s on 4 vCPUs (AMD EPYC)."]}}